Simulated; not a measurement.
{"formula": "Y", "space_group": "P6_3/mmc", "property": "the elastic constants, and the bulk, shear and Young's moduli", "method": {"name": "small strains, starting from the crystal as relaxed in PBEsol", "program": "our DFT code", "run_in": "PBEsol", "as_run": ["Our DFT code strained the relaxed crystal, in PBEsol."], "in_general": "The cell is strained slightly along each independent direction, its atoms are relaxed, and the elastic constants are read from the stresses, in the ground state's own method and magnetic order. The moduli are Hill's means for a dense polycrystal at 0 K. They say how a perfect crystal gives at first, and nothing of when it yields or breaks. Our DFT code, VASP or ABINIT gives the forces and stresses, and our own scripts fit the constants to them. Outside our DFT code they also relax the atoms, and they correct VASP's stress for its cutoff."}, "notes": ["Our DFT code strained the relaxed crystal, in PBEsol."], "values": {"bulk_modulus_in_GPa": 42, "shear_modulus_in_GPa": 27, "Young's_modulus_in_GPa": 66}, "structure": {"cell": {"a": 3.599, "c": 5.584}, "sites": [["Y", "2c", "1/3", "2/3", 0.25]], "relaxed_in": "PBEsol", "starting_structure": "a measured one from the Crystallography Open Database"}, "notes_on_the_results": {"notes": ["Elastic constants in GPa (atoms relaxed under strains of about 2%, x along a and y in the plane of a and b): C₁₁ = 76.5, C₁₂ = 24.0, C₁₃ = 24.0, C₃₃ = 85.4, C₄₄ = 26.0.", "A polycrystal, by Hill's mean: bulk modulus 42.5 GPa, shear modulus 26.7 GPa, Young's modulus 66.3 GPa, Poisson's ratio 0.24."]}, "run_times": {"this_calculation": ["Our DFT code, PBEsol relaxation in a fixed cell for the elastic constants, 2 runs (2 atoms, 7,935 k-points, 1 step): 3 to 6 s each on 4 vCPUs.", "Our DFT code, PBEsol relaxation in a fixed cell for the elastic constants, 2 runs (2 atoms, 7,935 k-points, 3 steps): 12 to 32 s each on 16 vCPUs (AMD EPYC).", "Together these used 12 vCPU-minutes."]}}